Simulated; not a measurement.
{"formula": "C11H15NO7S2V", "space_group": "P-1", "property": "relaxed structure and formation energy", "method": {"name": "r²SCAN+rVV10", "program": "dft", "known_error": "On molecular and organic crystals with hydrogen in our tests, none with a Hubbard U, it put 14 formation energies 0.1 eV per atom below their measured enthalpies, and made volumes 5% too small, on average. Its competing phases and elements may have used any of our builds. Put on one zero, their energies agreed within 0.13 meV per atom in nine of ten, but about one magnetic run in fifty ended in another state."}, "notes": ["The hull is built from a list of measured and predicted phases of these elements, in the same method. Most of those were relaxed by a learned potential and then loosely by DFT, which in a few left the potential's cell as it was.", "In our tests the cohesive energies of 22 transition metals missed by 0.4 eV per atom on average, and a compound carries its elements' errors in proportion.", "The formation energy leaves out zero-point energy, which matters with so much hydrogen.", "The cohesive energy is relative to free atoms, and not to free molecules.", "An organic compound can lie far above the hull and still keep, since its bonds change only over high barriers.", "The groups are judged by their atoms' distances, and leave out bonds to metals.", "A label such as H1 counts that element's sites, in the structure's order.", "Our list of phases has no other structure of this formula, so none was compared.", "Without a U, the gap in r²SCAN+rVV10 of a compound with moments on an open d shell can be several times too narrow.", "r²SCAN+rVV10 can choose the wrong magnetic order, or give one to a crystal that really has none."], "caution": "Some of these results are doubtful; see the notes after them.", "structure": {"cell": {"a": 8.245, "b": 9.044, "c": 11.21, "alpha": 82.39, "beta": 68.68, "gamma": 70.34}, "sites": [["N", "2i", 0.1965, 0.0848, 0.263], ["H", "2i", 0.0106, 0.3063, 0.8776], ["H", "2i", 0.0264, 0.785, 0.3588], ["H", "2i", 0.1045, 0.8394, 0.0676], ["H", "2i", 0.1288, 0.1114, 0.9246], ["H", "2i", 0.2167, 0.4918, 0.9817], ["H", "2i", 0.2248, 0.3086, 0.6602], ["H", "2i", 0.2921, 0.098, 0.6462], ["H", "2i", 0.3127, 0.5065, 0.8105], ["H", "2i", 0.3219, 0.489, 0.4815], ["H", "2i", 0.3387, 0.6464, 0.2197], ["H", "2i", 0.3756, 0.6036, 0.9084], ["H", "2i", 0.4346, 0.432, 0.3172], ["H", "2i", 0.4646, 0.189, 0.6185], ["H", "2i", 0.4325, 0.2068, 0.8845], ["H", "2i", 0.4377, 0.6297, 0.5758], ["V", "2i", 0.1088, 0.3374, 0.2792], ["C", "2i", 0.0016, 0.795, 0.0591], ["C", "2i", 0.074, 0.0109, 0.3213], ["C", "2i", 0.1104, 0.8748, 0.6088], ["C", "2i", 0.1224, 0.8492, 0.3106], ["C", "2i", 0.2671, 0.5657, 0.901], ["C", "2i", 0.3014, 0.7712, 0.2343], ["C", "2i", 0.3313, 0.2036, 0.6123], ["C", "2i", 0.3684, 0.0128, 0.1943], ["C", "2i", 0.4278, 0.3986, 0.4152], ["C", "2i", 0.4281, 0.8517, 0.1756], ["C", "2i", 0.4757, 0.1274, 0.1441], ["O", "2i", 0.0537, 0.5263, 0.279], ["O", "2i", 0.066, 0.3249, 0.1111], ["O", "2i", 0.1139, 0.7286, 0.6243], ["O", "2i", 0.1659, 0.2832, 0.4423], ["O", "2i", 0.2425, 0.919, 0.5454], ["O", "2i", 0.3601, 0.9157, 0.9191], ["O", "2i", 0.3781, 0.272, 0.1751], ["S", "2i", 0.0819, 0.7383, 0.897], ["S", "2i", 0.3632, 0.2241, 0.4458]], "relaxed_in": "r²SCAN+rVV10", "before_relaxation": {"source": "a measured one from the Crystallography Open Database", "space_group": "P-1", "cell": {"a": 8.272, "b": 9.187, "c": 11.408, "alpha": 82.25, "beta": 69.08, "gamma": 70.16}, "sites": [["N", "2i", 0.1949, 0.0899, 0.2621], ["H", "2i", 0.0172, 0.2983, 0.8906], ["H", "2i", 0.0382, 0.8053, 0.3541], ["H", "2i", 0.0879, 0.8236, 0.0712], ["H", "2i", 0.113, 0.1291, 0.9284], ["H", "2i", 0.2265, 0.5008, 0.9718], ["H", "2i", 0.242, 0.2913, 0.65], ["H", "2i", 0.2977, 0.1119, 0.636], ["H", "2i", 0.3154, 0.5103, 0.8257], ["H", "2i", 0.331, 0.4781, 0.4753], ["H", "2i", 0.3337, 0.6733, 0.2276], ["H", "2i", 0.3619, 0.5968, 0.9127], ["H", "2i", 0.4323, 0.4386, 0.3327], ["H", "2i", 0.4472, 0.1897, 0.6175], ["H", "2i", 0.4574, 0.1923, 0.8708], ["H", "2i", 0.4618, 0.6195, 0.5714], ["V", "2i", 0.1094, 0.3366, 0.2774], ["C", "2i", 0.0007, 0.7887, 0.0554], ["C", "2i", 0.0739, 0.0157, 0.3197], ["C", "2i", 0.111, 0.87, 0.6117], ["C", "2i", 0.1213, 0.8579, 0.3117], ["C", "2i", 0.2679, 0.566, 0.9024], ["C", "2i", 0.2986, 0.7796, 0.2376], ["C", "2i", 0.3342, 0.2024, 0.6052], ["C", "2i", 0.3665, 0.0167, 0.1949], ["C", "2i", 0.4231, 0.4013, 0.4169], ["C", "2i", 0.424, 0.8593, 0.1784], ["C", "2i", 0.4734, 0.1298, 0.1451], ["O", "2i", 0.0552, 0.5217, 0.2795], ["O", "2i", 0.061, 0.3323, 0.1129], ["O", "2i", 0.115, 0.7261, 0.6271], ["O", "2i", 0.1671, 0.2841, 0.4388], ["O", "2i", 0.2396, 0.9154, 0.5493], ["O", "2i", 0.3629, 0.9157, 0.9171], ["O", "2i", 0.3789, 0.2722, 0.1747], ["S", "2i", 0.0828, 0.7328, 0.8968], ["S", "2i", 0.3635, 0.2287, 0.4427]]}}, "values": {"formation_energy_eV_per_atom": -0.521, "energy_above_hull_meV_per_atom": 201, "cohesive_energy_eV_per_atom": 4.73, "band_gap_eV": 1.71, "gap_is_direct": true, "least_direct_gap_eV": 1.71, "density_g_per_cm3": 1.76, "volume_Å3_per_atom": 9.91, "magnetic_order": "ferromagnetic", "kind_of_order_is_decided_in_this_method": false, "net_moment_μB_per_formula_unit": 1.0, "covalent_groups_of_non_metals_per_formula_unit": {"C7H3NO4": 1, "C2H6OS": 2}, "dimensions_of_bonding": 0, "is_polar": false, "nearest_neighbours_Å": {"H–C": 1.08, "C–O": 1.23, "N–C": 1.32, "O–S": 1.54, "V–O": 1.61}, "neighbours": {"N": "2 C at 1.32 Å (124° apart) and 1 V at 2.16 Å", "H1, H2, H3, H4, H5, H6, H7, H8, H9, H10, H11, H12, H13, H14 and H15": "1 C at 1.08 to 1.09 Å", "V": "5 O (1 at 1.61, 3 at 2.01 and 1 at 2.06 Å) and 1 N at 2.16 Å [VO₅N octahedron, uneven bonds, angles 74 to 110°]", "C1, C5, C7 and C9": "3 H at 1.09 Å and 1 S at 1.77 to 1.79 Å", "C2 and C8": "1 N at 1.32 Å and 2 C at 1.39 to 1.51 Å", "C3 and C11": "2 O at 1.23 to 1.30 Å (125° apart) and 1 C at 1.51 Å", "C4, C6 and C10": "1 H at 1.08 Å and 2 C at 1.39 to 1.40 Å (C–C–C 117 to 121°)", "O1": "1 V at 1.61 Å", "O2 and O4": "1 S at 1.54 to 1.55 Å and 1 V at 2.01 to 2.06 Å (S–O–V 123 to 124°)", "O3 and O7": "1 C at 1.30 Å and 1 V at 2.01 Å (C–O–V 123°)", "O5 and O6": "1 C at 1.23 Å", "S1 and S2": "1 O at 1.54 to 1.55 Å and 2 C at 1.77 to 1.79 Å"}, "lowest_mixture_of_other_formulas": [{"formula": "H2O", "space_group": "R-3", "share_of_atoms": 0.405, "formation_energy_eV_per_atom": -1.067, "structure_is_from": "the Materials Project"}, {"formula": "C", "share_of_atoms": 0.293}, {"formula": "(NH4)2S5", "space_group": "P2_1/c", "share_of_atoms": 0.152, "formation_energy_eV_per_atom": -0.3, "structure_is_from": "the Materials Project"}, {"formula": "V3O5(OH)", "space_group": "P2_1/c", "share_of_atoms": 0.09, "formation_energy_eV_per_atom": -2.485, "structure_is_by_analogy": true}, {"formula": "(NH4)2S", "space_group": "Fm-3m", "share_of_atoms": 0.037, "formation_energy_eV_per_atom": -0.377, "structure_is_from": "OQMD"}, {"formula": "CH4", "space_group": "I-43m", "share_of_atoms": 0.022, "formation_energy_eV_per_atom": -0.258, "structure_is_from": "the Materials Project"}], "energy_above_that_mixture_meV_per_atom": 201}, "measured": ["Measured at 120 K: a = 8.272 Å, b = 9.187 Å, c = 11.408 Å, α = 82.25°, β = 69.08° and γ = 70.16° (Inorganic Chemistry, 2010; COD 4315801). The relaxed volume is 3.7% smaller. In the measured cell, the relaxed fractional coordinates put every atom but H within 0.09 Å of its measured place, and every H within 0.26 Å. A measured place of H is often rough, above all where it was found with X-rays, which hardly see H and put it too near the atom that it is bonded to."], "notes_on_the_results": {"notes": ["DFT reaches this structure both by itself and after a learned potential has taken the relaxation's first steps. No distortion of lower symmetry was looked for, except any that an order of spins or orbitals brings, so the crystal may be unstable against one.", "The lowest orders that were compared lie within 1 meV per magnetic atom of each other, so in this method the crystal would order only below about 10 K, if at all, unless other pairs of spins couple more strongly.", "The strongest bonds, judged by their lengths, form separate VC₁₁O₇NH₁₅S₂ groups, and the shortest contact between those is H–O at 2.11 Å. Between atoms other than H it is C–O at 3.07 Å.", "The formation energy is relative to N₂ molecules, H₂ molecules, bcc V, graphite, O₂ molecules and orthorhombic S₈.", "The magnetic order is undecided, since the lowest states are too close to rank with confidence.", "The band gap is direct, at the zone-boundary point k = (0.5, 0, 0.5). Both edges of the gap belong to the majority spin. The valence bands are as high at the zone-boundary point k = (0.5, 0.5, 0), to within 0.01 eV. The conduction bands are as low at a point near k = (0.28, 0.04, 0.22), to within 0.01 eV. Here k is in the reciprocal axes of the conventional cell."]}, "run_times": {"relaxation_and_ground_state": ["The learned potential PET-OMat, first guess at the structure, which DFT may not use (74 atoms): 65 s on 4 vCPUs (AMD EPYC).", "r²SCAN+rVV10 single point, 25 runs: from 10 s (74 atoms, 12 k-points, light settings) to 41 s (148 atoms, 6 k-points, spin-polarised, light settings) on 16 vCPUs, summing to 11 min.", "r²SCAN+rVV10 relaxation, 5 runs (74 atoms, spin-polarised): from 36 s (18 k-points, 2 steps) to 2.4 min (60 k-points, 2 steps) on 16 vCPUs, summing to 6.2 min.", "r²SCAN+rVV10 single point with band energies, 2 runs (74 atoms, 60 k-points, spin-polarised): 2.2 min (bands at 53 k-points) and 2.5 min (bands at 95 k-points) on 16 vCPUs (Intel Xeon).", "Together these used 5.9 vCPU-hours."]}}